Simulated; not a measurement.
{"formula": "Cu4Mg2V6O21", "space_group": "P1", "property": "relaxed structure and formation energy", "method": {"name": "r²SCAN", "program": "dft", "known_error": "On oxides and halides in our tests, it missed measured formation enthalpies by 0.07 eV per atom and volumes by 1% on average. Its competing phases and elements may have used any of our builds. Put on one zero, their energies agreed within 0.13 meV per atom in nine of ten, but about one magnetic run in fifty ended in another state."}, "notes": ["The hull is built from a list of measured and predicted phases of these elements, in the same method. Most of those were relaxed by a learned potential and then loosely by DFT, which in a few left the potential's cell as it was.", "In our tests the cohesive energies of 22 transition metals missed by 0.4 eV per atom on average, and a compound carries its elements' errors in proportion.", "A label such as Cu1 counts that element's sites, in the structure's order.", "The formation energy is relative to fcc Cu, hcp Mg, bcc V and O₂ molecules.", "Our list of phases has no other structure of this formula, so none was compared.", "The relaxed crystal is itself among the listed phases, one from the Materials Project.", "r²SCAN can choose the wrong magnetic order, or give one to a crystal that really has none."], "caution": "Some of these results are doubtful; see the notes after them.", "structure": {"cell": {"a": 5.537, "b": 5.583, "c": 28.582, "alpha": 94.05, "beta": 93.72, "gamma": 92.8}, "sites": [["Cu", "1a", 0, 0, 0], ["Cu", "1a", 0.0145, 0.315, 0.833], ["Cu", "1a", 0.118, 0.4186, 0.3425], ["Cu", "1a", 0.328, 0.3327, 0.6669], ["Cu", "1a", 0.3433, 0.6487, 0.4996], ["Cu", "1a", 0.4639, 0.7479, 0.009], ["Cu", "1a", 0.6856, 0.982, 0.1663], ["Cu", "1a", 0.7918, 0.0804, 0.6757], ["Mg", "1a", 0.1253, 0.1324, 0.5123], ["Mg", "1a", 0.468, 0.4652, 0.1779], ["Mg", "1a", 0.6337, 0.6387, 0.3303], ["Mg", "1a", 0.7973, 0.7981, 0.8451], ["V", "1a", 0.0423, 0.6344, 0.7421], ["V", "1a", 0.0857, 0.776, 0.6006], ["V", "1a", 0.1335, 0.7313, 0.0998], ["V", "1a", 0.319, 0.0152, 0.9077], ["V", "1a", 0.3648, 0.9714, 0.4087], ["V", "1a", 0.4288, 0.1143, 0.2679], ["V", "1a", 0.4611, 0.0627, 0.7666], ["V", "1a", 0.647, 0.3474, 0.5745], ["V", "1a", 0.7147, 0.3019, 0.0753], ["V", "1a", 0.7564, 0.4433, 0.9338], ["V", "1a", 0.7884, 0.3929, 0.4326], ["V", "1a", 0.9896, 0.6756, 0.2406], ["O", "1a", 0.0327, 0.3925, 0.4703], ["O", "1a", 0.0545, 0.0265, 0.6363], ["O", "1a", 0.0615, 0.0397, 0.8717], ["O", "1a", 0.0591, 0.3861, 0.705], ["O", "1a", 0.1423, 0.9609, 0.2542], ["O", "1a", 0.1681, 0.4999, 0.2117], ["O", "1a", 0.2054, 0.176, 0.383], ["O", "1a", 0.1965, 0.8422, 0.0458], ["O", "1a", 0.2178, 0.8478, 0.55], ["O", "1a", 0.2465, 0.9095, 0.4619], ["O", "1a", 0.2527, 0.5845, 0.6284], ["O", "1a", 0.2622, 0.9014, 0.9614], ["O", "1a", 0.2579, 0.2254, 0.7922], ["O", "1a", 0.3406, 0.7606, 0.7562], ["O", "1a", 0.3835, 0.7286, 0.1359], ["O", "1a", 0.3666, 0.726, 0.3713], ["O", "1a", 0.3897, 0.374, 0.5386], ["O", "1a", 0.394, 0.3713, 0.3031], ["O", "1a", 0.4627, 0.3039, 0.9185], ["O", "1a", 0.5002, 0.8376, 0.8802], ["O", "1a", 0.5245, 0.174, 0.7126], ["O", "1a", 0.5515, 0.5014, 0.0491], ["O", "1a", 0.5542, 0.1806, 0.2164], ["O", "1a", 0.5888, 0.2394, 0.1278], ["O", "1a", 0.5899, 0.2342, 0.6282], ["O", "1a", 0.6058, 0.9375, 0.2964], ["O", "1a", 0.5792, 0.5505, 0.4577], ["O", "1a", 0.6689, 0.0906, 0.4204], ["O", "1a", 0.7098, 0.0605, 0.8031], ["O", "1a", 0.7266, 0.6937, 0.9696], ["O", "1a", 0.7308, 0.7083, 0.2051], ["O", "1a", 0.7317, 0.0534, 0.0383], ["O", "1a", 0.7929, 0.6351, 0.5852], ["O", "1a", 0.8266, 0.1678, 0.5471], ["O", "1a", 0.8538, 0.5124, 0.3797], ["O", "1a", 0.8798, 0.8347, 0.7159], ["O", "1a", 0.888, 0.5148, 0.8831], ["O", "1a", 0.9158, 0.5722, 0.7945], ["O", "1a", 0.9228, 0.2506, 0.9614], ["O", "1a", 0.9222, 0.5505, 0.2916], ["O", "1a", 0.9319, 0.8945, 0.1259], ["O", "1a", 1.0126, 0.4293, 0.0893]], "relaxed_in": "r²SCAN", "before_relaxation": {"source": "a calculated one from the Materials Project", "space_group": "P1", "cell": {"a": 5.648, "b": 5.681, "c": 29.061, "alpha": 93.94, "beta": 93.56, "gamma": 92.62}, "sites": [["Cu", "1a", 0, 0, 0], ["Cu", "1a", 0.0163, 0.3104, 0.8329], ["Cu", "1a", 0.128, 0.4195, 0.3429], ["Cu", "1a", 0.3307, 0.3353, 0.6668], ["Cu", "1a", 0.3499, 0.6435, 0.4997], ["Cu", "1a", 0.4605, 0.747, 0.0089], ["Cu", "1a", 0.6827, 0.9758, 0.1661], ["Cu", "1a", 0.7958, 0.0785, 0.6755], ["Mg", "1a", 0.1311, 0.1261, 0.5121], ["Mg", "1a", 0.4661, 0.4597, 0.1778], ["Mg", "1a", 0.6432, 0.6371, 0.3306], ["Mg", "1a", 0.7978, 0.7931, 0.8449], ["V", "1a", 0.0394, 0.6341, 0.7415], ["V", "1a", 0.0853, 0.7746, 0.6008], ["V", "1a", 0.1314, 0.7345, 0.0998], ["V", "1a", 0.3179, 0.016, 0.9081], ["V", "1a", 0.368, 0.9696, 0.4086], ["V", "1a", 0.4209, 0.1131, 0.2676], ["V", "1a", 0.4649, 0.068, 0.7663], ["V", "1a", 0.6508, 0.349, 0.5751], ["V", "1a", 0.7057, 0.3002, 0.0747], ["V", "1a", 0.7527, 0.4416, 0.9341], ["V", "1a", 0.8, 0.3995, 0.4335], ["V", "1a", 0.9885, 0.6822, 0.241], ["O", "1a", 0.0483, 0.3807, 0.4693], ["O", "1a", 0.0575, 0.0274, 0.6365], ["O", "1a", 0.0618, 0.0343, 0.871], ["O", "1a", 0.0669, 0.3839, 0.7049], ["O", "1a", 0.1273, 0.9744, 0.2543], ["O", "1a", 0.1771, 0.5113, 0.2136], ["O", "1a", 0.1993, 0.1621, 0.3807], ["O", "1a", 0.1993, 0.8505, 0.0462], ["O", "1a", 0.2115, 0.84, 0.5488], ["O", "1a", 0.2486, 0.9017, 0.4616], ["O", "1a", 0.2565, 0.5822, 0.6279], ["O", "1a", 0.2575, 0.8971, 0.9615], ["O", "1a", 0.2712, 0.2372, 0.7941], ["O", "1a", 0.3317, 0.7721, 0.755], ["O", "1a", 0.3818, 0.7163, 0.1352], ["O", "1a", 0.3862, 0.7198, 0.3729], ["O", "1a", 0.3953, 0.3675, 0.538], ["O", "1a", 0.4031, 0.3719, 0.3039], ["O", "1a", 0.4569, 0.3058, 0.9206], ["O", "1a", 0.5072, 0.8442, 0.8812], ["O", "1a", 0.5311, 0.1815, 0.7121], ["O", "1a", 0.535, 0.494, 0.0477], ["O", "1a", 0.5435, 0.1728, 0.2152], ["O", "1a", 0.5828, 0.2325, 0.1276], ["O", "1a", 0.5916, 0.2329, 0.629], ["O", "1a", 0.5917, 0.9255, 0.2947], ["O", "1a", 0.6054, 0.5682, 0.4612], ["O", "1a", 0.6647, 0.104, 0.4209], ["O", "1a", 0.7144, 0.0491, 0.8019], ["O", "1a", 0.7238, 0.6941, 0.9699], ["O", "1a", 0.7294, 0.7001, 0.2045], ["O", "1a", 0.7338, 0.0504, 0.0382], ["O", "1a", 0.7899, 0.6388, 0.5872], ["O", "1a", 0.84, 0.1767, 0.5483], ["O", "1a", 0.8682, 0.5195, 0.3803], ["O", "1a", 0.868, 0.8271, 0.7146], ["O", "1a", 0.8776, 0.5073, 0.882], ["O", "1a", 0.916, 0.5666, 0.7943], ["O", "1a", 0.9223, 0.2487, 0.9614], ["O", "1a", 0.9302, 0.5587, 0.293], ["O", "1a", 0.9381, 0.9038, 0.1277], ["O", "1a", 0.9981, 0.4384, 0.0883]]}}, "values": {"formation_energy_eV_per_atom": -2.18, "energy_above_hull_meV_per_atom": 6, "cohesive_energy_eV_per_atom": 5.41, "band_gap_eV": 1.24, "density_g_per_cm3": 3.57, "volume_Å3_per_atom": 13.31, "magnetic_order": "ferrimagnetic", "kind_of_order_is_decided_in_this_method": false, "net_moment_μB_per_formula_unit": 2.0, "dimensions_of_bonding": 3, "is_polar": true, "nearest_neighbours_Å": {"V–O": 1.64, "Cu–O": 1.89, "Mg–O": 1.99}, "neighbours": {"Cu1, Cu2, Cu3, Cu4, Cu5, Cu6, Cu7 and Cu8": "5 O (4 at 1.89 to 1.98 and 1 at 2.22 to 2.31 Å)", "Mg1, Mg2, Mg3 and Mg4": "5 O at 1.99 to 2.06 Å", "V1, V2, V3, V4, V5, V6, V7, V8, V9, V10, V11 and V12": "4 O at 1.64 to 1.78 Å [VO₄ tetrahedron, angles 108 to 114°]", "O1, O15, O16 and O29": "1 V at 1.67 to 1.68 Å, 1 Mg at 2.00 to 2.02 Å and 1 Cu at 2.22 to 2.26 Å", "O2, O4, O30 and O32": "1 V at 1.69 to 1.70 Å and 2 Cu (1 at 1.92 and 1 at 2.28 to 2.31 Å)", "O3, O9, O10, O17, O18, O23, O24, O31, O35, O37, O38 and O40": "1 V at 1.71 to 1.75 Å, 1 Cu at 1.93 to 1.98 Å and 1 Mg at 1.99 to 2.06 Å", "O5, O14, O19, O28, O33 and O42": "2 V at 1.76 to 1.78 Å (131 to 145° apart)", "O6, O20, O26 and O34": "1 V at 1.64 to 1.65 Å and 1 Mg at 1.99 to 2.00 Å", "O7, O11, O13, O22, O27, O36, O39 and O41": "1 V at 1.66 Å and 1 Cu at 1.89 to 1.91 Å (V–O–Cu 159 to 161°)", "O8, O12, O21 and O25": "1 V at 1.74 to 1.75 Å and 2 Cu at 1.94 to 1.97 Å"}, "shortest_distances_of_other_pairs_Å": {"Cu–Cu": 2.99, "Cu–Mg": 3.01, "Cu–V": 3.19, "V–V": 3.24, "Mg–V": 3.29}, "lowest_mixture_of_other_formulas": [{"formula": "Cu2V2O7", "space_group": "C2/c", "share_of_atoms": 0.667, "formation_energy_eV_per_atom": -1.888, "structure_is_from": "the Materials Project"}, {"formula": "Mg2V2O7", "space_group": "P2_1/c", "share_of_atoms": 0.333, "formation_energy_eV_per_atom": -2.782, "structure_is_from": "the Materials Project"}], "energy_above_that_mixture_meV_per_atom": 6}, "notes_on_the_results": {"notes": ["DFT reaches this structure both by itself and after a learned potential has taken the relaxation's first steps. No distortion of lower symmetry was looked for, except any that an order of spins or orbitals brings, so the crystal may be unstable against one.", "Through its 5 O, each Cu shares edges with 0 to 2 Cu and 0 to 2 Mg, and corners with 5 V. Through its 5 O, each Mg shares edges with 2 Cu, and corners with 5 V. Through its 4 O, each V shares corners with 2 to 4 Cu, 1 to 3 Mg and 1 V (V–O–V 131 to 145°).", "The magnetic order is undecided, since the lowest states are too close to rank with confidence.", "Whether the band gap is direct is left open, since the calculated cell is nearly 3 copies of a smaller one, whose bands it folds together.", "Without a U, the gap in r²SCAN of a compound with moments on an open d shell can be several times too narrow."]}, "run_times": {"relaxation_and_ground_state": ["The learned potential PET-OMat, first guess at the structure, which DFT may not use (66 atoms): 33 s on 4 vCPUs (AMD EPYC).", "r²SCAN single point, 62 runs: from 33 s (66 atoms, 16 k-points, spin-polarised) to 18 min (132 atoms, 49 k-points, spin-polarised) on 16 vCPUs, summing to 2.7 h.", "r²SCAN relaxation, 4 runs (spin-polarised): from 2.6 min (66 atoms, 16 k-points, 5 steps) to 11 min (132 atoms, 16 k-points, 6 steps) on 16 vCPUs (Intel Xeon), summing to 23 min.", "r²SCAN single point with band energies, 2 runs (66 atoms, 98 k-points, spin-polarised): 9.3 min (bands at 30 k-points) and 10 min (bands at 57 k-points) on 16 vCPUs (Intel Xeon).", "Together these used 54 vCPU-hours."]}}